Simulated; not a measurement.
{"formula": "Ca3ZnCoO6", "space_group": "C2/c", "property": "vacancy", "of": {"defect": "O vacancy", "site": ["O", "8f", 0.1301, 0.0852, 0.9197], "charge": 0}, "method": {"name": "r²SCAN+U (U = 2.3 eV on Co) supercell, relaxed in a fixed cell", "program": "dft", "known_error": ""}, "notes": ["It is in an antiferromagnetic supercell of 88 atoms that repeats every 10.6 Å.", "With a U, the energy of elemental O has a shift that is fitted to measured formation enthalpies.", "In the compound the chemical potential of O is at most its element's, and wherever it is lower, the vacancy costs less by as much.", "Only the neutral defect was calculated, though in a crystal with a gap a charged one may cost less.", "An element's sites are numbered in the order in which the structure lists them.", "The remaining notes are on the crystal's structure and ground state.", "The crystal's structure is within 0.1 Å of space group R-3c.", "In our tests on oxides, the gap in r²SCAN with a U missed measured ones by 0.5 eV on average, and was about as often too wide as too narrow.", "r²SCAN+U can choose the wrong magnetic order, or give one to a crystal that really has none.", "With a U, an order of the d orbitals can distort a crystal far more than it really does."], "caution": "Some of these results are doubtful; see the notes after them.", "values": {"formation_energy_with_its_atom_put_in_its_element_eV": 1.99, "element_as": "O₂'s fitted energy", "change_of_net_moment_muB": 2.0}, "structure": {"cell": {"a": 8.734, "b": 9.015, "c": 6.344, "beta": 92.37}, "sites": [["Ca", "4e", 0, 0.1152, 0.25], ["Ca", "8f", 0.1832, 0.4322, 0.3848], ["Zn", "4e", 0, 0.7474, 0.25], ["Co", "4c", 0.25, 0.25, 0], ["O", "8f", 0.0677, 0.3517, 0.0486], ["O", "8f", 0.1301, 0.0852, 0.9197], ["O", "8f", 0.2294, 0.3152, 0.7141]], "relaxed_in": "r²SCAN+U (U = 2.3 eV on Co)", "starting_structure": "a guess, made by putting other elements into another crystal's structure, and relaxing or resizing it with learned potentials"}, "ground_state": {"method": "r²SCAN+U", "program": "dft", "energy_above_hull_meV_per_atom": 3, "magnetic_order": "antiferromagnetic"}, "notes_on_the_results": {"notes": ["Those differ slightly, which adds to the error of any difference between the runs, and can by itself fail a check.", "Of the sites that DFT relaxed, the cheapest is O2.", "Relaxing moves the nearest atoms: 1 Co by 0.04 Å inwards; 1 Zn by 0.17 Å outwards.", "The crystal's gap in r²SCAN+U is 1.56 eV, and the vacancy leaves no level deep in it, and no free electrons or holes. Its filled levels lie up to about 0.2 eV above the valence band, so any electrons that it frees lie there or lower.", "Taken as a simple anion's, the vacancy frees two electrons. A U can hold them on single atoms, so relaxations were started with them on chosen atoms, and with none chosen. In the lowest, they go mainly to 1 Co at 1.9 Å and 1 Co at 4.2 Å from the empty site. The moment within those atoms' spheres is 0.0 to 1.7 μB, against 1.0 in the crystal. Of the three starts, one ended in that state. The start on 1 Co at 1.9 Å and 1 Co at 4.2 Å ended with them on 1 Co at 1.9 Å and 1 Co at 4.2 Å, 0.11 eV higher, and with a net moment of 0.0 μB in the cell against the lowest's 2.0. The start with none chosen ended with them on 1 Co at 1.9 Å and 1 Co at 4.8 Å, 0.02 eV higher. Other placements may be lower.", "A learned potential (PET-OMat) gave DFT its first guesses, and found no other low minimum by pushing the atoms around this vacancy. Also relaxed: O1, 0.03 eV higher, or less, since a start of its electrons didn't finish (its largest move is O's 0.27 Å); O3, 0.04 eV higher (its largest move is O's 0.27 Å).", "The remaining notes are on the crystal's structure and ground state.", "The crystal's relaxation began in space group R-3c with 22 atoms in the primitive cell, and didn't keep that symmetry."]}, "run_times": {"this_property": ["The learned potential PET-OMat, relaxations of a supercell with a vacancy (87 atoms, 3 defect positions): 69 s on 16 vCPUs (AMD EPYC).", "r²SCAN+U relaxation in a fixed cell, 6 runs (6 k-points, spin-polarised): from 1.9 min (87 atoms, 6 steps) to 12 min (87 atoms, 13 steps) on 16 vCPUs, summing to 27 min.", "r²SCAN+U relaxation in a fixed cell, with its SCF unconverged, 3 runs (87 atoms, 6 k-points, spin-polarised): from 5.4 min to 22 min (7 steps) on 16 vCPUs (AMD EPYC), summing to 40 min.", "r²SCAN+U relaxation in a fixed cell, 2 runs (87 atoms, 6 k-points, spin-polarised, 10 steps): 65 to 66 min each on 32 vCPUs (Intel Xeon).", "r²SCAN+U relaxation in a fixed cell (87 atoms, 6 k-points, spin-polarised, 7 steps): 26 min on 16 vCPUs (AMD EPYC).", "r²SCAN+U single point (22 atoms, 24 k-points, spin-polarised): 32 s on 4 vCPUs (Intel Xeon).", "r²SCAN+U single point, 5 runs (spin-polarised): from 22 s (22 atoms, 108 k-points) to 9.8 min (88 atoms, 3×3×3 k-mesh) on 16 vCPUs, summing to 27 min.", "Together these used 102 vCPU-hours.", "Its runs, timed or not, include those on the perfect crystal, but not any shared ones behind its element's energy."]}}